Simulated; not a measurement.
{"formula": "Ni", "space_group": "Fm-3m", "property": "phonon-limited electrical resistivity", "method": {"name": "Harmonic phonons and their coupling to each spin's electrons by linear response in PBEsol, without spin–orbit coupling, and then the Boltzmann equation with the spins held in the ground state's order, whose result our own script scales to the converged plasma energies", "program": "dft", "known_error": "It leaves out magnons and disorder of the spins, and in our tests it gave 0.24 to 0.79 times the measured resistivities of seven magnets that are ordered at 300 K, and Fe's current a polarisation of 21%, against 77% measured in a film (arXiv:2412.20531)."}, "notes": ["The mesh of phonons stands for a supercell 15 Å wide.", "The current is shared between the spins by Ziman's formula, as if only phonons scattered, and no collision flipped a spin.", "Magnons and disorder of the spins are left out. They add to the resistivity and mix the two spins' currents, the more so the nearer the ordering temperature is, which isn't calculated here.", "A magnet's phonons are interpolated plainly, with no correction from the mesh for the Fermi surface, which can put λ a fifth or more off.", "These numbers are for spins that are held in order, which can itself make directions differ. If the real crystal orders only below 300 K, or not at all, then at 300 K its current isn't polarised, and any disordered moments may scatter more than the phonons do.", "It's in PBEsol since the DFT code's linear response in r²SCAN doesn't take magnets.", "The remaining notes are on the crystal's structure and ground state.", "r²SCAN can give a metal moments that are too large, or that the real one lacks, and can choose the wrong order."], "caution": "Some of these results are doubtful; see the notes after them.", "structure": {"cell": {"a": 3.478}, "sites": [["Ni", "4a", 0, 0, 0]], "relaxed_in": "r²SCAN", "starting_structure": "a measured one from the Crystallography Open Database"}, "values": {"resistivity_300K_microohm_cm": 1.7, "current_weighted_mean_free_path_300K_nm": 71, "currents_spin_polarisation_towards_the_majority_percent": 74, "carriers_by_spin": {"majority": {"plasma_energy_eV": 5.1, "states_at_fermi_level_per_eV_per_atom": 0.17, "electron_phonon_coupling_lambda": 0.053, "transport_electron_phonon_coupling": 0.052}, "minority": {"plasma_energy_eV": 5.2, "states_at_fermi_level_per_eV_per_atom": 1.44, "electron_phonon_coupling_lambda": 0.31, "transport_electron_phonon_coupling": 0.34}}}, "measured": ["The measured Curie temperature is about 631 K, by ac calorimetry, on a single crystal (Connelly et al., Physical Review B, 1971).", "The measured resistivity is 7.04 μΩ cm, at 295 K (quoted by Milosevic et al., IEEE Transactions on Electron Devices, 2019).", "A measured resistivity includes scattering by defects, and in a magnet by spins.", "Measured: resistivity 6.844 μΩ cm (298 K).", "Measured: resistivity 6.9 μΩ cm (fcc, 293 K)."], "ground_state": {"method": "r²SCAN", "program": "dft", "energy_above_hull_meV_per_atom": 0, "magnetic_order": "ferromagnetic"}, "notes_on_the_results": {"notes": ["The values aren't for the structure given, but for the one to which it relaxes again in PBEsol, where its volume is 1.3% smaller. The moments within its atoms' spheres are 18% smaller than the ground state's, and its net moment is 0.63 μB per formula unit, against the ground state's 0.74.", "Any mean free path isn't scaled to the converged plasma energies, and its convergence wasn't checked. With an eighth of the points on the mesh for the Fermi surface, the resistivity differs by 4%. For any spin that carries much of the current, the full mesh's density of states is within 3% of the converged one. The phonons' own mesh wasn't refined.", "The remaining notes are on the crystal's structure and ground state.", "Only estimates put some other structures of this formula higher, so one may still be lower. They rest partly on a stored DFT result in the DFT code's r²SCAN, and partly on a structure that a learned potential relaxed, and DFT didn't."]}, "run_times": {"this_property": ["PBEsol single point (1 atom, 9×9×9 k-mesh, spin-polarised): 2 s on 4 vCPUs (Intel Xeon).", "PBEsol relaxation, 2 runs (1 atom, spin-polarised): 6 s (20×20×20 k-mesh, 5 steps) and 8 s (27×27×27 k-mesh, 3 steps) on 4 vCPUs (AMD EPYC).", "PBEsol DFPT electron–phonon coupling with its ground state and Boltzmann resistivity (1 atom, 18×18×18 k-mesh, 6×6×6 q-mesh, 48×48×48 fine k- and q-mesh, spin-polarised): 8.7 min on 16 vCPUs (AMD EPYC).", "Together these used 2.3 vCPU-hours."]}}